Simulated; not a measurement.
{"formula": "CaZr(SO4)3", "space_group": "R3c", "property": "point defect", "of": {"defect": "interstitial O"}, "method": {"name": "r²SCAN supercell at one k-point, searched from several starting structures in PBEsol, corrected for its size, and set against HSE06's band edges", "program": "VASP 6.6.1, with our DFT code for the band edges and the permittivity, and pydefect 0.10.1 for the correction"}, "notes": ["Charges from +2 to −2 were calculated, in a supercell of 102 atoms whose images lie 9.4 Å apart. There, at one mean-value k-point, away from Γ, VASP relaxed 15 defect structures with PBEsol, and then, with r²SCAN, the best at each charge that the defect held. A relaxation stops, often at its first step in the second functional, once it is predicted to gain under 4 meV more in the first or 8 meV in the second, and that gain is counted. One that runs out of steps may have up to 50 meV left. The size correction (after Kumagai and Oba) uses a static permittivity of 7.2 to 7.4 by axis.", "Each charge's spin was chosen at a k-point that splits degenerate levels, and in PBEsol unless another came close there, so a higher one may be the true one. Only its likeliest places were calculated, so a lower one may have been missed. Only the nearest neighbours are listed, so longer bonds may be left out.", "The remaining notes are on the crystal's structure and ground state.", "The gap in r²SCAN is typically 20 to 30% too narrow, by our tests."], "caution": "Some of these results are doubtful; see the notes after them.", "structure": {"cell": {"a": 8.993, "c": 23.618}, "sites": [["Ca", "6a", 0, 0, -0.0044], ["Zr", "6a", 0, 0, 0.2075], ["S", "18b", 0.0682, 0.3731, 0.2728], ["O", "18b", 0.0283, 0.2073, 0.5582], ["O", "18b", 0.0747, 0.2132, 0.2585], ["O", "18b", 0.0958, 0.4373, 0.6237], ["O", "18b", 0.1906, 0.4527, 0.3218]], "relaxed_in": "r²SCAN", "starting_structure": "a calculated one from the Materials Project"}, "values": {"stable_charges": null, "transition_levels": null, "formation_energy_with_fermi_level_at_valence_band_top_eV": null, "formation_energy_with_fermi_level_in_mid_gap_eV": null}, "ground_state": {"method": "r²SCAN", "program": "our DFT code", "energy_above_hull_meV_per_atom": 2, "magnetic_order": "none"}, "notes_on_the_results": {"notes": ["The band edges are HSE06's, by our DFT code, 5.9 eV apart. Aligned by the mean electrostatic potential, HSE06's valence-band top lies 0.84 eV below r²SCAN's, and its conduction-band bottom 0.36 eV above r²SCAN's, whose gap is 4.70 eV with the supercell's settings. Unless it is said below, a deep level stays put while those edges move, so its depth changes by that edge's shift.", "The defect's levels aren't settled, since at a charge of −2 a run didn't finish or didn't settle.", "The study goes on without counting those runs of the defect, so none of the numbers below is settled. That leaves no calculated state at a charge of −2, though one there may be stable. It may lie far lower, so any formation energy below may be far too high, and any charge beyond those that were calculated is a guess. As the Fermi level rises through the gap, the defect's charge goes from +1 to 0. (+1/0) lies 2.10 eV above the valence-band top and 3.80 eV below the conduction-band bottom.", "At a charge of 0, it has 1 O at 1.51 Å. At a charge of +1, with one unpaired electron and 97% of the atoms' spin on two O, it has 1 O at 1.33 Å.", "Formation energy, not settled: 3.57 eV with the Fermi level in mid-gap (1.47 eV at the valence-band top and 3.57 eV at the conduction-band bottom), under the conditions of growth that favour the defect most, with a chemical potential, counted from the element at 0 K, of −1.10 eV for O, in equilibrium with O₂ gas at 1000 K and 1 bar. Under the conditions that favour it least, it costs 0.78 eV more. These energies put the crystal 2 meV per atom above its competing phases of other formulas, which is within the functional's error, so it is taken as level with them, which narrows the chemical potentials' range or fixes them.", "At a charge of +1 the defect can capture an electron from the conduction-band bottom, which frees 3.80 eV. Its luminescence isn't settled, since its levels aren't, so these numbers are only for information. The atoms then move, by 5.0 amu^½ Å in mass-weighted distance, and give 1.80 eV to phonons, so the emission peaks at 2.01 eV. Of that relaxation, 0.43 eV is the correction for the cell's size, mostly for the ions' polarisation beyond it. The motion and its forces are only those within the cell. By the forces that set off that motion, the phonons' mean energy is 91 meV, and so the Huang–Rhys factor is 20. That makes the band 0.95 eV wide at half its height in the cold, and 0.98 eV at 300 K. The two states' parabolas cross 0.56 eV up, which is the classical barrier to capture without light. Any error in HSE06's gap passes into these energies.", "At a charge of −2 at least one starting structure didn't settle, or rearranged the whole cell, and is left out."], "on_the_method": {"known_error": "This sort of defect wasn't checked systematically, but donors' levels deeper than 0.1 eV were 0.4 eV from measured ones on average, and anion vacancies' 0.6 eV; formation energies were 0.5 eV off for Schottky and Frenkel pairs, nearly all in halides, and a like calculation of neutral oxygen vacancies was 0.8 eV off."}}, "run_times": {"this_property": ["Our DFT code, r²SCAN single point (34 atoms, 16 k-points): 9 s on 4 vCPUs (AMD EPYC).", "Our DFT code, HSE06 single point (34 atoms, 16 k-points): 2.1 min on 16 vCPUs (Intel Xeon).", "Our DFT code, r²SCAN single point with band energies (34 atoms, 50 k-points, bands at 4 k-points): 22 s on 16 vCPUs (Intel Xeon).", "Our DFT code, r²SCAN DFPT Γ-point phonons, permittivity and Born charges with their ground state (34 atoms, 16 k-points, further k-points of its own for the field's response): 83 s on 16 vCPUs (AMD EPYC).", "pydefect, finite-size charge corrections, 11 runs: 2 to 3 s each on 4 vCPUs (AMD EPYC), summing to 27 s.", "Its runs, timed or not, include those on the perfect crystal, and any on an element, but not those behind its hull of competing phases."]}}